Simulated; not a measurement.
{"step": "Zn(C2H5)* + MoCl4* → Zn(C2H5)Cl* + MoCl3*", "face": "Mo(110)", "about": "Part of a network of reactions for the thermal atomic layer deposition of Mo on itself. The slab was cut from the crystal at rev-vdW-DF2's lattice (a = 3.149 Å), and is 6.7 Å thick, with its lowest 50% of atoms held. In rev-vdW-DF2's tests of this slab with Cl, CO and an adatom, a finer k-mesh than the energies' moved an energy of adsorption by up to 0.03 eV (1.5%), a wider cell (where the site was the same) by 0.02 eV (0.8%), and more held layers by 0.02 eV (0.9%), where the percentages are of those energies' mean size. ", "method": "Plane-wave PAW DFT in our DFT code. rev-vdW-DF2 made the structures and vibrations, from starts that learned potentials proposed, and r²SCAN+rVV10, optB88-vdW and RPBE are single points on those structures. optB88-vdW is close kin to rev-vdW-DF2, so their agreement shows little, and RPBE has no dispersion, so it binds large fragments too weakly. A star marks what is adsorbed. Each fragment is alone in its cell on a clean face, where a film that grows is crowded and rough. Energies are electronic, with no zero-point energy unless they say so. The slab is Mo64, with its lowest 32 atoms held, in a cell of 1.12 nm² by 25 Å, with a dipole correction. Its k-mesh is 2×2 shifted for structures and 3×3 for energies, which are extrapolated from a Gaussian smearing of 0.2 eV. Each energy had a search for lower electronic states. rev-vdW-DF2's also tested for a magnet, and the other methods have spin only where it found one. Reactants and products are each at their lowest found, and apart, from runs that aren't among those timed here. For a metal complex that any cycle doses, a whole silane, H2, O2, O3 and N2O, that is only among the forms in which it lands from the gas.", "search": "The learned potential PET-MAD began 36 scans and 80 guesses with the bonds half made, and refined the lowest.", "known_errors": ["Against 9 binding energies of H, O and small molecules on Ru, Rh and Ir, derived from measurements, the mean absolute error was 0.33 eV (29% of the mean size) in rev-vdW-DF2, 0.49 (43%) in r²SCAN+rVV10, 0.33 (29%) in optB88-vdW and 0.29 (25%) in RPBE. In rev-vdW-DF2, all of them were too strong. RPBE's error is mostly that of NH₃ and two alkanes, which it binds too weakly or not at all. In rev-vdW-DF2, 7 differences between them of over 0.2 eV (0.61 on average) were 25% off, and 100% had the right sign. So rev-vdW-DF2 missed our pass mark (0.2 eV and 25%, with differences under 50% off and 85% right in sign). Trends between faces are barely tested. No measured case had a halogen, a precursor or a large ligand, or was on Mo or a compound.", "In all 26 whole reactions that were checked against tabulated enthalpies (of metal halides, carbonyls and RuO₄), all four methods put the way from the gaseous precursor to the film too far uphill, by a mean 1.6 to 1.9 eV a molecule (47% to 57% of the mean size). Their spread doesn't show this error, and how it's shared among the steps is unknown.", "A random 162 steps were searched again on PET-MAD alone, about three times as hard and from another seed. In rev-vdW-DF2 its top was over 0.1 eV lower (about 14% of a typical barrier) in 24, and that much higher in 11. Only 10 of the lower ones were converged saddles that lead to the products, and those were at most 0.5 eV lower.", "As a test of the program alone, VASP made r²SCAN+rVV10 single points on the same structures for 1099 steps of smaller fragments without spin. Its barriers differed from our DFT code's by a mean 0.004 eV (0.6% of their mean size), and by at most 0.03."], "outcome": "Its barrier is unknown, which doesn't show that the step is slow. The search with the potential found no path from these reactants to these products.", "notes": ["Zn(C2H5)Cl* has no energy, as it relaxed to Zn(C2H5)* + Cl*."], "run_times": ["a search for a fragment's poses with the learned potential PET-MAD (72 atoms): 398 s on 16 vCPUs (AMD EPYC).", "a search for a step's saddles with the learned potential PET-MAD (77 atoms): 1,282 s on 16 vCPUs (AMD EPYC)."]}